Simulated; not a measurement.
{"material": "amorphous Si₈₁Zr₁₉ oxide", "family": "silicate glasses and oxynitrides", "design": {"base": "Si", "second": "Zr", "second_percent": 19, "third": null, "third_percent": 0, "fourth": null, "fourth_percent": 0, "nitrogen": 0}, "nominal_atomic_percent": {"O": 66.67, "Si": 27.0, "Zr": 6.33}, "method": "One cell of this glass, which learned potentials quenched from the melt and DFT then relaxed. One cell's values scatter about the glass's. Springs kept the hot anions from pairing. So fast a quench leaves more disorder than a real glass has, and the composition may really crystallise or unmix. VASP then calculated the cells in r²SCAN+rVV10 at one k-point, without spin. A cell counts as relaxed if no force is over 0.15 eV/Å. A learned potential proposes how the ions follow a strain or a field, and directions in which it slides are pinned. That can leave one cell's modulus a fifth too high. The moduli are Voigt's averages, an upper bound. Neighbours are counted within 1.32 times the cation's usual distance to its three nearest anions, and their means are over the cations. The mean bond length averages each kind of bond's median. The formation energy is from the elements' crystals and molecules, whose runs had their own cutoff and k-meshes, with no correction. The electrons' responses are plain r²SCAN's. The spectrum is of independent electrons on a finer mesh, with the empty bands raised by HSE06's shift. Tauc's line is fitted where α is 30,000 to 200,000 per cm, and no gap is given where it ends well below the cells' lowest transitions. The index is at 633 nm, from ε∞ in a finite field, with that spectrum's dispersion.", "check_against_measurements": {"summary": "Against measurements on dense films and bulk glasses of oxides and oxynitrides, this method's mean error, and its root-mean-square error in a change, were: density 1% low and 5% (45 cases); Young's modulus 18% low and 21% (29 cases); index 1% high and 3% (34 cases); dielectric constant κ 3% low and 37% (76 cases); Tauc gap 13% low and 23% (31 cases, and 1 with no value). Over amorphous materials of all sorts, they were 1% high and 2% for 50 bond lengths, and 1% high and 13% for 53 coordination numbers. No formation energy or thermal conductivity was compared.", "properties": {"density": {"bar": "met", "least_change_taken_as_resolved": "12%"}, "Young's modulus": {"bar": "missed, with an error in a change of 21% (23% among films), against a bar of 11% and 64% for predicting no change", "least_change_taken_as_resolved": "26%"}, "refractive index": {"bar": "missed, with an error in a change of 4.1% among films, against a bar of 3.5% and 19% for predicting no change", "least_change_taken_as_resolved": "7%"}, "dielectric constant κ": {"bar": "missed, with an error in a change of 37% (45% among films), against a bar of 15% and 90% for predicting no change", "least_change_taken_as_resolved": "57%"}, "Tauc gap": {"bar": "missed, with an error in a change of 23%, against a bar of 9% and 39% for predicting no change", "least_change_taken_as_resolved": "26%"}, "mean bond length": {"bar": "missed, with an error in a change of 2.7% among films, against a bar of 2% and 22% for predicting no change", "least_change_taken_as_resolved": "4%"}, "mean coordination number": {"bar": "missed, with an error in a change of 13% (15% among films), against a bar of 10% and 69% for predicting no change", "least_change_taken_as_resolved": "17%"}}}, "atoms_in_the_cell": {"O": 66, "Si": 27, "Zr": 6}, "density_g_per_cm3": 2.73, "youngs_modulus_gpa": 61.906, "mean_coordination": 4.273, "mean_bond_length_angstrom": 1.726, "formation_energy_ev_per_atom": -3.076, "bulk_modulus_gpa": 43.156, "shear_modulus_gpa": 24.548, "failures": [], "structure_from_the_learned_potential": {"cubic_cell_side_angstrom": 11.276, "positions_angstrom": {"O": [[7.417, 10.803, 6.503], [9.915, 3.074, 1.241], [5.031, 6.203, 6.502], [1.438, 7.369, 0.928], [4.798, 2.844, 8.407], [8.824, 4.335, 3.3], [11.017, 0.339, 3.643], [7.826, 1.156, 0.012], [9.53, 5.481, 6.315], [9.601, 7.906, 1.393], [7.531, 6.861, 7.427], [7.201, 10.877, 9.167], [3.053, 9.455, 8.418], [0.316, 1.71, 8.305], [10.507, 2.756, 3.944], [8.293, 1.717, 2.661], [3.028, 6.697, 4.453], [6.68, 4.419, 7.582], [2.646, 7.252, 6.961], [3.968, 10.835, 2.688], [10.081, 3.116, 9.932], [5.499, 2.708, 5.901], [5.514, 6.425, 9.007], [7.01, 1.747, 7.775], [5.382, 4.8, 10.997], [3.568, 4.028, 4.727], [1.567, 10.332, 2.278], [10.471, 10.383, 1.293], [7.857, 6.668, 4.04], [5.812, 11.273, 4.5], [3.725, 5.14, 2.28], [4.735, 2.119, 3.439], [10.523, 5.349, 0.123], [10.49, 6.621, 3.613], [3.384, 4.868, 9.241], [2.346, 3.241, 7.432], [0.498, 8.965, 7.81], [5.367, 6.785, 3.714], [0.662, 4.858, 2.709], [2.738, 2.228, 9.777], [0.724, 1.736, 5.801], [9.955, 7.085, 8.437], [8.029, 9.883, 4.033], [3.124, 9.457, 0.382], [1.344, 7.348, 9.283], [6.106, 8.826, 5.472], [2.076, 3.223, 0.759], [0.934, 4.862, 5.513], [9.403, 8.087, 6.039], [9.669, 0.473, 9.626], [6.181, 4.373, 4.045], [6.146, 0.507, 1.887], [3.746, 6.956, 10.874], [3.565, 9.72, 5.953], [6.493, 3.029, 1.26], [8.073, 4.458, 11.065], [1.766, 2.04, 3.448], [8.424, 9.848, 11.128], [3.677, 7.779, 2.125], [2.567, 0.585, 7.294], [5.05, 11.123, 7.696], [10.655, 8.765, 10.384], [0.546, 1.34, 10.877], [6.747, 5.63, 1.793], [2.897, 0.735, 0.633], [10.929, 9.075, 3.565]], "Si": [[2.035, 1.872, 11.188], [1.987, 8.271, 8.064], [5.146, 0.546, 3.152], [4.494, 5.783, 10.079], [0.026, 10.335, 2.693], [2.948, 7.871, 0.674], [3.334, 3.312, 8.791], [9.642, 4.023, 11.205], [6.042, 2.958, 7.394], [9.782, 9.189, 0.425], [10.76, 1.659, 9.693], [7.218, 1.595, 1.43], [9.345, 2.934, 2.745], [6.216, 5.977, 7.615], [1.478, 1.766, 7.21], [3.902, 6.505, 3.055], [9.112, 6.869, 7.048], [2.904, 10.645, 1.482], [0.438, 1.645, 4.22], [6.882, 10.202, 5.092], [11.113, 8.036, 9.031], [8.281, 11.23, 10.305], [5.04, 3.329, 4.495], [6.701, 5.795, 3.409], [6.649, 0.155, 7.768], [3.57, 10.576, 7.326], [6.687, 4.503, 0.634]], "Zr": [[4.403, 7.94, 5.569], [2.259, 3.783, 2.615], [10.343, 4.971, 4.591], [2.64, 5.292, 6.054], [11.114, 6.487, 1.623], [9.184, 8.242, 4.098]]}}, "structure_relaxed_by_dft": {"cubic_cell_side_angstrom": 11.283, "positions_angstrom": {"O": [[7.421, 10.809, 6.51], [9.919, 3.081, 1.236], [5.026, 6.212, 6.499], [1.432, 7.387, 0.92], [4.798, 2.861, 8.408], [8.833, 4.33, 3.31], [11.04, 0.329, 3.65], [7.832, 1.156, 0.013], [9.542, 5.481, 6.335], [9.6, 7.915, 1.41], [7.533, 6.872, 7.429], [7.206, 10.889, 9.176], [3.066, 9.458, 8.418], [0.319, 1.719, 8.311], [10.529, 2.75, 3.93], [8.302, 1.714, 2.658], [3.023, 6.678, 4.449], [6.683, 4.43, 7.575], [2.646, 7.262, 6.955], [3.97, 10.842, 2.69], [10.09, 3.124, 9.937], [5.507, 2.704, 5.906], [5.51, 6.433, 9.005], [7.02, 1.755, 7.782], [5.389, 4.808, 11.0], [3.566, 4.026, 4.733], [1.572, 10.333, 2.269], [10.477, 10.388, 1.302], [7.863, 6.665, 4.048], [5.819, 11.272, 4.504], [3.742, 5.132, 2.279], [4.741, 2.117, 3.447], [10.524, 5.367, 0.129], [10.494, 6.612, 3.631], [3.382, 4.878, 9.255], [2.35, 3.248, 7.435], [0.501, 8.985, 7.821], [5.367, 6.793, 3.711], [0.661, 4.864, 2.704], [2.742, 2.241, 9.791], [0.732, 1.739, 5.801], [9.96, 7.107, 8.442], [8.036, 9.882, 4.042], [3.132, 9.467, 0.378], [1.349, 7.35, 9.281], [6.103, 8.823, 5.492], [2.07, 3.232, 0.773], [0.936, 4.837, 5.515], [9.401, 8.095, 6.031], [9.678, 0.476, 9.635], [6.174, 4.381, 4.052], [6.148, 0.507, 1.894], [3.746, 6.962, 10.885], [3.562, 9.741, 5.95], [6.497, 3.031, 1.263], [8.078, 4.461, 11.073], [1.78, 2.036, 3.445], [8.438, 9.857, 11.134], [3.665, 7.778, 2.13], [2.57, 0.59, 7.307], [5.055, 11.141, 7.7], [10.671, 8.768, 10.403], [0.547, 1.349, 10.886], [6.756, 5.63, 1.797], [2.902, 0.743, 0.636], [10.953, 9.06, 3.558]], "Si": [[2.038, 1.882, 11.202], [1.989, 8.281, 8.064], [5.148, 0.543, 3.16], [4.498, 5.793, 10.085], [0.036, 10.332, 2.697], [2.949, 7.882, 0.672], [3.333, 3.322, 8.798], [9.649, 4.034, 11.209], [6.048, 2.964, 7.399], [9.79, 9.193, 0.432], [10.769, 1.666, 9.698], [7.22, 1.594, 1.431], [9.357, 2.931, 2.743], [6.216, 5.988, 7.611], [1.481, 1.773, 7.214], [3.902, 6.502, 3.052], [9.117, 6.88, 7.051], [2.911, 10.655, 1.478], [0.449, 1.641, 4.221], [6.884, 10.197, 5.104], [11.125, 8.047, 9.04], [8.289, 11.24, 10.311], [5.039, 3.329, 4.504], [6.7, 5.798, 3.414], [6.655, 0.161, 7.775], [3.576, 10.592, 7.33], [6.689, 4.507, 0.635]], "Zr": [[4.387, 7.953, 5.566], [2.263, 3.79, 2.628], [10.344, 4.96, 4.607], [2.638, 5.29, 6.066], [11.126, 6.494, 1.638], [9.191, 8.241, 4.085]]}}, "run_times": ["melt and quench on the learned potential PET-MAD-S 1.6, 6 runs (99 to 102 atoms): 9,309 to 10,165 s each on 4 vCPUs (AMD EPYC).", "r²SCAN+rVV10 relaxation in VASP, 6 runs (99 to 102 atoms): 240 to 443 s each on 16 vCPUs (AMD EPYC, Intel Xeon).", "r²SCAN response to a field in VASP, 4 runs (99 to 102 atoms): 1,041 to 1,680 s each on 16 vCPUs (AMD EPYC, Intel Xeon).", "r²SCAN response to a field in VASP (again, by damped steps, as the Born charges had missed their sum rule), 4 runs (99 to 102 atoms): 1,041 to 1,301 s each on 16 vCPUs (Intel Xeon).", "r²SCAN+rVV10 force constants in VASP, 4 runs (99 to 102 atoms): 259 to 589 s each on 16 vCPUs (AMD EPYC, Intel Xeon).", "r²SCAN+rVV10 elastic constants in VASP, 6 runs (99 to 102 atoms): 603 to 950 s each on 16 vCPUs (Intel Xeon).", "HSE06 levels in VASP, 4 runs (99 to 102 atoms): 132 to 212 s each on 16 vCPUs (AMD EPYC, Intel Xeon).", "r²SCAN optical spectrum in VASP, 4 runs (99 to 102 atoms): 430 to 638 s each on 16 vCPUs (Intel Xeon)."]}